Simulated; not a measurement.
{"formula": "Cu3AuF8", "space_group": "P-1", "property": "relaxed structure and formation energy", "method": {"name": "r²SCAN+U (U = 3 eV on Cu)", "program": "dft", "known_error": "On oxides, oxysalts and halides of mono- and divalent Cu in our tests, each left out of the fit of its elements' energies, it missed measured formation enthalpies by 0.02 eV per atom on average. Its competing phases and elements may have used one too. Put on one zero, their energies agreed within 0.13 meV per atom in nine of ten, but about one magnetic run in fifty ended in another state."}, "notes": ["A learned potential took the relaxation's first steps, and DFT finished it. No distortion of lower symmetry was looked for, except any that an order of spins or orbitals brings, so the crystal may be unstable against one.", "The values with spin–orbit coupling rest on a further run, with no atom moved and the spins started along c. All the others leave it out.", "The hull is built from a list of measured and predicted phases of these elements, in the same method. Most of those were relaxed by a learned potential and then loosely by DFT, which in a few left the potential's cell as it was.", "The energies of the metals with a U, and of O₂, F₂ and Cl₂, each have a shift that is fitted to measured formation enthalpies.", "A label such as Cu1 counts that element's sites, in the structure's order.", "The formation energy is relative to Cu's fitted energy, fcc Au and F₂'s fitted energy.", "Our list of phases has no other structure of this formula, so none was compared.", "Its gap is called direct or indirect in the zone of the magnetic cell, which is twice as large as the crystal's primitive cell and folds its bands.", "With spin–orbit coupling a gap in r²SCAN+U is usually too narrow, so it needn't be nearer the real one than the gap without.", "r²SCAN+U can choose the wrong magnetic order, or give one to a crystal that really has none.", "Where Cu is beyond divalent, the gap and the moments can be false: r²SCAN with a U gave both to LaCuO₃, whose films are paramagnetic metals (Wang et al., arXiv:2504.07369, 2025)."], "caution": "Some of these results are doubtful; see the notes after them.", "structure": {"cell": {"a": 5.392, "b": 5.345, "c": 5.976, "alpha": 105.6, "beta": 87.63, "gamma": 106.86}, "sites": [["Cu", "1a", 0, 0, 0], ["Cu", "2i", 0.2622, 0.5313, 0.8442], ["Au", "1f", -0.5, 0, 0.5], ["F", "2i", 0.1576, 0.7697, 0.1106], ["F", "2i", 0.2082, 0.7735, 0.6823], ["F", "2i", 0.3006, 0.2861, 0.5629], ["F", "2i", 0.3106, 0.2921, 0.0273]], "relaxed_in": "r²SCAN+U (U = 3 eV on Cu)", "before_relaxation": {"source": "a calculated one from the Alexandria database", "space_group": "P-1", "cell": {"a": 5.354, "b": 5.472, "c": 6.33, "alpha": 95.46, "beta": 91.94, "gamma": 107.14}, "sites": [["Cu", "1a", 0, 0, 0], ["Cu", "2i", 0.2653, 0.5587, 0.8563], ["Au", "1b", 0, 0, 0.5], ["F", "2i", 0.1829, 0.7677, 0.0933], ["F", "2i", 0.1941, 0.7965, 0.6778], ["F", "2i", 0.2879, 0.3322, 0.6102], ["F", "2i", 0.3054, 0.2967, 0.0453]]}}, "values": {"formation_energy_eV_per_atom": -1.612, "energy_above_hull_meV_per_atom": 65, "band_gap_eV": 1.38, "gap_is_direct": false, "least_direct_gap_eV": 1.44, "density_g_per_cm3": 5.65, "volume_Å3_per_atom": 13.22, "magnetic_order": "antiferromagnetic", "kind_of_order_is_decided_in_this_method": true, "net_moment_μB_per_formula_unit": 0.0, "formation_energy_with_spin_orbit_eV_per_atom": -1.613, "band_gap_with_spin_orbit_eV": 1.27, "dimensions_of_bonding": 3, "is_polar": false, "nearest_neighbours_Å": {"Cu–F": 1.88, "Au–F": 2.06}, "neighbours": {"Cu1 and Cu2": "6 F (4 at 1.88 to 1.97 and 2 at 2.30 to 2.42 Å)", "Au": "6 F (2 at 2.06, 2 at 2.14 and 2 at 2.80 Å) [AuF₄ square]", "F1": "3 Cu (1 at 1.93, 1 at 1.94 and 1 at 2.42 Å, the nearest two 108° apart) and 1 Au at 2.80 Å", "F2": "2 Cu at 1.90 and 2.39 Å and 1 Au at 2.14 Å", "F3": "1 Cu at 1.88 Å and 1 Au at 2.06 Å (Cu–F–Au 129°)", "F4": "3 Cu (1 at 1.91, 1 at 1.97 and 1 at 2.30 Å, the nearest two 109° apart)"}, "shortest_distances_of_other_pairs_Å": {"Cu–Cu": 3.14, "Cu–Au": 3.56}, "lowest_mixture_of_other_formulas": [{"formula": "CuF2", "space_group": "P2_1/c", "share_of_atoms": 0.583, "formation_energy_eV_per_atom": -1.878, "structure_is_from": "the Materials Project"}, {"formula": "CuAuF5", "space_group": "P-1", "share_of_atoms": 0.389, "formation_energy_eV_per_atom": -1.494, "structure_is_from": "the Materials Project"}, {"formula": "Au", "share_of_atoms": 0.028}], "energy_above_that_mixture_meV_per_atom": 65}, "notes_on_the_results": {"notes": ["The crystal's relaxation moved far from the starting structure.", "Through its 6 F, Cu1 shares edges with 4 Cu, and corners with 2 Cu (Cu–F–Cu 147°) and 4 Au. Through its 6 F, Cu2 shares edges with 4 Cu, and corners with 1 Cu (Cu–F–Cu 147°) and 4 Au. Through its 6 F, Au shares corners with 12 Cu.", "Occupations of the d shells' natural orbitals, out of 1 for each spin, with U = 3 eV on Cu: Cu1, majority 1.00 × 2, 0.99 × 3 and minority 1.00 × 3, 0.99, 0.22; Cu2, majority 1.00 × 2, 0.99 × 3 and minority 1.00 × 2, 0.99 × 2, 0.23.", "The electrons with a U may settle in several states, and this is the lowest that a search found in this cell.", "Its band edges weren't searched for again with spin–orbit coupling, so its gap with that may be too wide.", "The crystal has moments on Au, which has no U, and in our tests on such compounds the gap in r²SCAN+U was typically a third of HSE06's."]}, "run_times": {"relaxation_and_ground_state": ["The learned potential PET-MAD, first guess at the structure, which DFT may not use (12 atoms): 12 s on 4 vCPUs (AMD EPYC).", "r²SCAN+U single point (12 atoms, 64 k-points, spin-polarised): 60 s on 4 vCPUs (AMD EPYC).", "r²SCAN+U single point, 4 runs (spin-polarised, light settings): from 27 s (12 atoms, 160 k-points) to 32 s (24 atoms, 84 k-points) on 16 vCPUs (AMD EPYC), summing to 2.0 min.", "r²SCAN+U search for the lowest filling of the orbitals, 2 runs (spin-polarised, light settings): 20 s (12 atoms, 18 k-points) and 20 s (24 atoms, 12 k-points) on 4 vCPUs (AMD EPYC).", "r²SCAN+U single point, 11 runs (12 atoms): from 13 s (72 k-points, light settings) to 33 s (72 k-points, spin-polarised, light settings) on 4 vCPUs, summing to 4.7 min.", "r²SCAN+U single point, 21 runs (spin-polarised): from 8 s (24 atoms, 36 k-points, light settings) to 34 s (24 atoms, 140 k-points) on 16 vCPUs (AMD EPYC), summing to 5.1 min.", "r²SCAN+U relaxation, 2 runs (12 atoms, spin-polarised): 10 s (72 k-points, 2 steps) and 46 s (64 k-points, 18 steps) on 16 vCPUs (AMD EPYC).", "r²SCAN+U single point with band energies, 3 runs (24 atoms, spin-polarised): from 15 s (24 k-points, bands at 11 k-points) to 59 s (140 k-points, bands at 130 k-points) on 16 vCPUs (AMD EPYC), summing to 1.8 min.", "r²SCAN+U+SOC single point with band energies (24 atoms, 24 k-points, bands at 11 k-points): 3.2 min on 16 vCPUs (AMD EPYC).", "Together these used 3.9 vCPU-hours."]}}